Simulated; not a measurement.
{"formula": "Li2PdO2", "space_group": "Immm", "property": "point defect", "of": {"defect": "interstitial Li"}, "method": {"name": "HSE06 supercell at one k-point, with the atoms held where r²SCAN left them after a search in PBEsol, and corrected for its size", "program": "VASP 6.6.1, with our DFT code for the band gap and the permittivities, and pydefect 0.10.1 for the correction"}, "notes": ["Charges from +1 to −1 were calculated, in a supercell of 80 atoms whose images lie 9.6 Å apart. There, at one mean-value k-point, away from Γ, VASP relaxed seven defect structures with PBEsol, and then, with r²SCAN, the best at each charge that the defect held. A relaxation stops, often at its first step in the second functional, once it is predicted to gain under 4 meV more in the first or 8 meV in the second, and that gain is counted. One that runs out of steps may have up to 50 meV left. The size correction (after Kumagai and Oba) uses a static permittivity of 5.7 to 14.4 by axis.", "A charge more negative than 0 would be unusual for this defect, and isn't counted.", "Each charge's spin was chosen at a k-point that splits degenerate levels, and in PBEsol unless another came close there, so a higher one may be the true one. Only its likeliest places were calculated, so a lower one may have been missed. Only the nearest neighbours are listed, so longer bonds may be left out.", "In such a compound of Pd, HSE06's gap may be too wide as well as too narrow, and the levels' depths err with it.", "The remaining notes are on the crystal's structure and ground state.", "In our tests on compounds of Rh, Ir, Pd, Pt or Au with oxygen or a halogen, the gap in r²SCAN was typically 30 to 50% narrower than HSE06's, which may itself be too wide."], "caution": "Some of these results are doubtful; see the notes after them.", "values": {"host_band_gap_eV": 3.2, "stable_charges": [1, 0], "further_charges_may_be_stable": true, "transition_levels": [{"charges": "+1/0", "above_valence_band_eV": 2.32, "below_conduction_band_eV": 0.88}]}, "structure": {"cell": {"a": 2.991, "b": 3.743, "c": 9.203}, "sites": [["Li", "4i", 0, 0, 0.2992], ["Pd", "2a", 0, 0, 0], ["O", "4j", 0.5, 0, 0.1509]], "relaxed_in": "r²SCAN", "starting_structure": "a measured one from the Crystallography Open Database"}, "ground_state": {"method": "r²SCAN", "program": "our DFT code", "energy_above_hull_meV_per_atom": 0, "magnetic_order": "none"}, "notes_on_the_results": {"notes": ["VASP then ran HSE06 on three of the defect's structures and on the perfect cell, with the atoms held. Those are the states that were stable in r²SCAN or might become so, and the hybrid hasn't tested any other charge. The valence-band top is the perfect cell's highest level, moved by r²SCAN's step from its k-point to the true top, and the gap of 3.2 eV is HSE06's by our DFT code.", "The study in r²SCAN has these doubts. At a charge of −1, but for the move of the conduction-band bottom to HSE06's, electrons are bound hardly more deeply than in the perfect crystal, if at all, and may lie on the host. So that charge isn't counted. By this method an electron also traps itself in the perfect crystal, by 0.45 eV, so no more than the rest of its depth binds it to the defect. Whether a charge more negative than 0 is stable isn't known, since that turns on an energy that this method can't give. The hybrid ran only on its structures, so a level beside a charge of −1 isn't settled here either.", "As the Fermi level rises through the gap, the defect's charge seems to go from +1 to 0, then −1. (+1/0) lies 2.32 eV above the valence-band top and 0.88 eV below the conduction-band bottom. (0/−1) isn't settled, and came out 2.72 eV above the valence-band top and 0.48 eV below the conduction-band bottom.", "Counting from the valence-band top, the study from r²SCAN's energies, in the same gap, has (+1/0) at 2.16 eV; (0/−1) unsettled at 2.72 eV. That study's energy at a charge of 0 isn't plain r²SCAN's, whose self-interaction tends to spread a carrier. The trapped electron's energy is taken from its orbital, as calculated in the same structure without that carrier. Not all of that study's levels are settled.", "At a charge of +1, it has 2 Li at 2.19 Å, 4 O at 2.20 Å and 4 Pd at 2.43 Å. At a charge of 0, with one unpaired electron and 71% of the atoms' spin on one Pd, it has 4 O at 2.14 to 2.31 Å, 2 Li at 2.19 Å and 4 Pd at 2.39 to 2.54 Å. At a charge of −1, with two unpaired electrons and 71% of the atoms' spin on two Pd, it has 2 Li at 2.18 Å, 4 O at 2.23 Å and 4 Pd at 2.45 to 2.49 Å.", "With self-interaction taken out, the study in r²SCAN traps an electron 1.04 eV from the conduction-band bottom, at a charge of 0. Methods can differ by half an eV or more on such a carrier, even on one structure.", "At a charge of −1 the defect has more electrons than its kind usually holds. The extra electrons may be trapped on the host's atoms beside it, and no run shows whether they would be lower if trapped far away."], "on_the_method": {"known_error": "This sort of defect wasn't checked systematically, but donors' levels deeper than 0.1 eV were 0.3 eV from measured ones on average, and anion vacancies' 0.5 eV."}}, "run_times": {"this_property": ["Our DFT code, r²SCAN single point (5 atoms, 200 k-points): 5 s on 4 vCPUs (AMD EPYC).", "Our DFT code, HSE06 single point with band energies (5 atoms, 243 k-points, bands at 6 k-points): 20 s on 16 vCPUs (AMD EPYC).", "Our DFT code, r²SCAN single point with band energies (5 atoms, 384 k-points, bands at 4 k-points): 7 s on 4 vCPUs (AMD EPYC).", "Our DFT code, r²SCAN DFPT Γ-point phonons, permittivity and Born charges with their ground state (5 atoms, 320 k-points, further k-points of its own for the field's response): 16 s on 16 vCPUs (AMD EPYC).", "pydefect, finite-size charge corrections, 14 runs: 2 to 5 s each on 4 vCPUs (AMD EPYC), summing to 46 s.", "Its runs, timed or not, include those on the perfect crystal, and the semilocal search for the defect's structures."]}}